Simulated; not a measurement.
{"formula": "CsLi2(NH2)3", "space_group": "Cmcm", "property": "phonon spectrum", "method": {"name": "harmonic phonons by finite displacements in r²SCAN+rVV10", "program": "Our DFT code for the forces and phonopy 4.13 for the interpolation, with our own scripts for the force constants and sums", "known_error": "In our tests of r²SCAN, 11 of 136 crystals with a measured structure had an imaginary mode, and in 7 crystals whose lowest mode was at 20i to 73i cm⁻¹, VASP's lay within 9 cm⁻¹ of it."}, "notes": ["The force constants are from frozen waves at 6 distinct wavevectors, on a superlattice that is at least 10 Å across.", "The LO–TO splitting is from Born charges and ε∞ found by perturbation theory in our DFT code with r²SCAN.", "The optical frequencies at Γ are without the shift of the longitudinal modes.", "The zone's boundary is listed only where a wave doubles the cell.", "The dispersion's lines are in the reciprocal axes of the conventional cell, and run from Γ up to the wave that doubles the primitive cell. A point with * is interpolated, which is least sure for the lowest branches, and can make a real mode imaginary. At ζ = 0 the longitudinal modes have their shift for that direction. A mode with * that lies below the lowest calculated one may be the interpolation's own error.", "A negative frequency is an imaginary one.", "Wavevectors q are in the reciprocal axes of the conventional cell. After ≡ comes the shortest equivalent one.", "The remaining notes are on the crystal's structure and ground state.", "The gap in r²SCAN+rVV10 is typically 20 to 30% too narrow, by our tests."], "caution": "Some of these results are doubtful; see the notes after them.", "values": {"has_imaginary_modes": true, "most_imaginary_frequency_cm-1": -145, "most_imaginary_at": "q = (1, 0, 0) ≡ (0, 1, 0)", "highest_frequency_cm-1": 3498, "optical_frequencies_at_gamma_cm-1": [-125, -78, 25, 36, 45, 51, 59, 75, 84, 88, 90, 177, 193, 195, 222, 227, 229, 231, 231, 244, 246, 261, 294, 309, 311, 312, 312, 319, 320, 323, 349, 351, 384, 398, 411, 414, 422, 422, 434, 437, 448, 503, 504, 517, 539, 547, 554, 554, 565, 566, 574, 1544, 1545, 1545, 1546, 1588, 1602, 3393, 3394, 3416, 3416, 3421, 3422, 3465, 3466, 3494, 3494, 3496, 3496], "highest_longitudinal_frequency_at_gamma_cm-1": 3497, "frequencies_at_zone_boundary_cm-1": {"q = (1, 0, 0) ≡ (0, 1, 0)": [-145, -24, -14, 35, 46, 53, 62, 68, 72, 75, 76, 89, 93, 143, 184, 188, 195, 200, 230, 234, 239, 241, 259, 266, 272, 274, 289, 303, 305, 308, 315, 330, 330, 374, 383, 389, 397, 413, 413, 416, 426, 431, 433, 473, 487, 489, 492, 495, 544, 554, 562, 582, 601, 603, 1542, 1548, 1551, 1552, 1582, 1591, 3394, 3394, 3416, 3417, 3421, 3422, 3465, 3466, 3494, 3494, 3496, 3498], "q = (1/2, 1/2, 0)": [-116, -86, 36, 38, 39, 53, 54, 64, 65, 92, 96, 99, 104, 128, 170, 178, 194, 199, 206, 208, 242, 247, 253, 255, 262, 283, 301, 304, 307, 310, 318, 339, 356, 356, 362, 363, 391, 406, 413, 415, 427, 432, 449, 470, 499, 513, 515, 534, 551, 553, 554, 560, 587, 588, 1544, 1544, 1551, 1553, 1586, 1593, 3394, 3394, 3416, 3418, 3421, 3422, 3465, 3466, 3494, 3494, 3496, 3496], "q = (1, 0, 1/2)": [-90, -90, 24, 24, 48, 48, 58, 58, 112, 112, 133, 133, 179, 179, 180, 180, 210, 210, 214, 214, 233, 233, 236, 236, 290, 290, 307, 307, 320, 320, 330, 330, 376, 376, 383, 383, 417, 417, 419, 419, 438, 438, 440, 440, 503, 503, 506, 506, 510, 510, 556, 556, 625, 625, 1544, 1544, 1549, 1549, 1581, 1581, 3394, 3394, 3416, 3416, 3421, 3421, 3465, 3465, 3494, 3494, 3496, 3496], "q = (0, 0, 1/2)": [-23, -23, -6, -6, 37, 37, 49, 49, 65, 65, 113, 113, 168, 168, 184, 184, 204, 204, 222, 222, 236, 236, 265, 265, 279, 279, 291, 291, 302, 302, 326, 326, 339, 339, 403, 403, 413, 413, 421, 421, 431, 431, 467, 467, 522, 522, 529, 529, 536, 536, 544, 544, 612, 612, 1544, 1544, 1546, 1546, 1589, 1589, 3394, 3394, 3416, 3416, 3421, 3421, 3465, 3465, 3494, 3494, 3496, 3496], "q = (1/2, 1/2, 1/2)": [-12, -12, 42, 42, 54, 54, 78, 78, 87, 87, 125, 125, 160, 160, 181, 181, 202, 202, 208, 208, 231, 231, 249, 249, 280, 280, 304, 304, 320, 320, 330, 330, 360, 360, 378, 378, 405, 405, 414, 414, 435, 435, 481, 481, 509, 509, 526, 526, 528, 528, 540, 540, 612, 612, 1545, 1545, 1549, 1549, 1584, 1584, 3394, 3394, 3417, 3417, 3420, 3420, 3465, 3465, 3494, 3494, 3496, 3496]}, "dispersion_cm-1": {"(ζ, 0, 0)": {"ζ = 0": [-125, -78, 0, 0, 0, 25, 36, 45, 51, 75, 84, 85, 88, 90, 177, 193, 195, 222, 227, 229, 231, 234, 244, 246, 262, 294, 309, 311, 312, 312, 319, 320, 323, 349, 358, 384, 398, 411, 414, 422, 434, 437, 438, 448, 504, 517, 539, 547, 554, 554, 565, 565, 566, 574, 1544, 1545, 1546, 1551, 1588, 1602, 3393, 3394, 3416, 3419, 3421, 3422, 3465, 3466, 3494, 3494, 3496, 3496], "ζ = 1/2*": [-145, -3, 25, 34, 42, 48, 52, 60, 67, 89, 95, 114, 121, 127, 161, 179, 198, 203, 206, 216, 242, 245, 250, 253, 267, 282, 292, 304, 305, 308, 309, 340, 349, 359, 367, 369, 386, 399, 416, 416, 433, 434, 442, 484, 502, 514, 521, 533, 547, 548, 554, 568, 571, 590, 1544, 1547, 1549, 1552, 1588, 1591, 3394, 3394, 3416, 3418, 3421, 3422, 3465, 3466, 3494, 3494, 3496, 3496], "ζ = 2/3*": [-146, 2, 36, 42, 50, 52, 58, 63, 64, 93, 93, 100, 103, 132, 181, 191, 194, 200, 207, 215, 241, 250, 251, 263, 267, 279, 285, 304, 305, 308, 308, 337, 349, 365, 370, 377, 398, 398, 407, 417, 427, 433, 457, 472, 494, 500, 502, 528, 547, 550, 555, 576, 581, 596, 1544, 1548, 1550, 1551, 1586, 1589, 3394, 3394, 3416, 3417, 3421, 3422, 3465, 3466, 3494, 3494, 3496, 3497], "ζ = 1": [-145, -24, -14, 35, 46, 53, 62, 68, 72, 75, 76, 89, 93, 143, 184, 188, 195, 200, 230, 234, 239, 241, 259, 266, 272, 274, 289, 303, 305, 308, 315, 330, 330, 374, 383, 389, 397, 413, 413, 416, 426, 431, 433, 473, 487, 489, 492, 495, 544, 554, 562, 582, 601, 603, 1542, 1548, 1551, 1552, 1582, 1591, 3394, 3394, 3416, 3417, 3421, 3422, 3465, 3466, 3494, 3494, 3496, 3498]}, "(0, ζ, 0)": {"ζ = 0": [-125, -78, 0, 0, 0, 25, 36, 45, 51, 59, 85, 88, 90, 113, 177, 195, 200, 222, 227, 229, 231, 231, 244, 246, 261, 294, 309, 311, 312, 312, 319, 320, 323, 349, 351, 384, 399, 411, 414, 422, 422, 434, 437, 448, 503, 504, 517, 547, 554, 554, 561, 565, 574, 613, 1544, 1545, 1545, 1551, 1588, 1603, 3393, 3394, 3416, 3417, 3421, 3422, 3465, 3466, 3494, 3494, 3496, 3497], "ζ = 1/2*": [-110, -75, 14, 25, 30, 46, 50, 50, 52, 63, 72, 85, 88, 124, 178, 192, 194, 195, 224, 229, 230, 240, 256, 258, 284, 291, 293, 300, 303, 308, 318, 337, 340, 357, 373, 374, 397, 412, 418, 422, 427, 431, 433, 453, 486, 499, 500, 533, 549, 555, 562, 566, 591, 611, 1544, 1546, 1547, 1552, 1584, 1599, 3393, 3394, 3416, 3417, 3421, 3422, 3465, 3466, 3494, 3494, 3496, 3497], "ζ = 1": [-145, -24, -14, 35, 46, 53, 62, 68, 72, 75, 76, 89, 93, 143, 184, 188, 195, 200, 230, 234, 239, 241, 259, 266, 272, 274, 289, 303, 305, 308, 315, 330, 330, 374, 383, 389, 397, 413, 413, 416, 426, 431, 433, 473, 487, 489, 492, 495, 544, 554, 562, 582, 601, 603, 1542, 1548, 1551, 1552, 1582, 1591, 3394, 3394, 3416, 3417, 3421, 3422, 3465, 3466, 3494, 3494, 3496, 3498]}, "(0, 0, ζ)": {"ζ = 0": [-122, -78, 0, 0, 0, 25, 36, 45, 51, 59, 75, 85, 88, 120, 177, 193, 195, 222, 229, 231, 231, 240, 244, 246, 261, 294, 309, 311, 312, 313, 319, 320, 323, 349, 351, 398, 411, 414, 422, 422, 426, 434, 448, 498, 503, 504, 517, 539, 547, 554, 554, 566, 574, 638, 1544, 1545, 1545, 1546, 1588, 1602, 3393, 3394, 3416, 3417, 3421, 3422, 3465, 3466, 3494, 3494, 3496, 3496], "ζ = 1/4*": [-86, -52, -17, 16, 43, 43, 48, 50, 56, 62, 92, 104, 118, 141, 184, 194, 200, 211, 219, 226, 237, 250, 250, 255, 264, 277, 301, 305, 307, 316, 317, 328, 341, 346, 350, 403, 417, 423, 424, 426, 427, 437, 440, 498, 505, 507, 514, 544, 546, 549, 552, 554, 577, 633, 1544, 1545, 1545, 1546, 1587, 1597, 3393, 3394, 3416, 3416, 3421, 3421, 3465, 3466, 3494, 3494, 3495, 3496], "ζ = 1/2": [-23, -23, -6, -6, 37, 37, 49, 49, 65, 65, 113, 113, 168, 168, 184, 184, 204, 204, 222, 222, 236, 236, 265, 265, 279, 279, 291, 291, 302, 302, 326, 326, 339, 339, 403, 403, 413, 413, 421, 421, 431, 431, 467, 467, 522, 522, 529, 529, 536, 536, 544, 544, 612, 612, 1544, 1544, 1546, 1546, 1589, 1589, 3394, 3394, 3416, 3416, 3421, 3421, 3465, 3465, 3494, 3494, 3496, 3496]}}, "density_of_states": {"bin_width_cm-1": 200, "percent_of_modes": [21, 27, 22, 2, 0, 0, 0, 8, 0, 0, 0, 0, 0, 0, 0, 0, 3, 14], "percent_imaginary": 2.5}, "mean_frequency_cm-1": null, "zero_point_energy_meV_per_atom": null, "vibrational_entropy_J_per_K_mol_atoms": null, "isochoric_heat_capacity_J_per_K_mol_atoms": null}, "structure": {"cell": {"a": 8.626, "b": 10.992, "c": 5.362}, "sites": [["Cs", "4c", 0, 0.2052, 0.25], ["Li", "8e", 0.3561, 0, 0], ["N", "4c", 0, 0.5966, 0.25], ["N", "8g", 0.2268, 0.9027, 0.25], ["H", "8g", 0.0913, 0.6559, 0.25], ["H", "8g", 0.1181, 0.9397, 0.25], ["H", "8g", 0.2026, 0.812, 0.25]], "relaxed_in": "r²SCAN+rVV10", "starting_structure": "a measured one from the Crystallography Open Database"}, "ground_state": {"method": "r²SCAN+rVV10", "program": "our DFT code", "energy_above_hull_meV_per_atom": 0, "magnetic_order": "none"}, "notes_on_the_results": {"notes": ["There are imaginary modes at 6 of the 6 wavevectors that were calculated. The lowest calculated mode is 145i cm⁻¹ at the zone-boundary point q = (1, 0, 0) ≡ (0, 1, 0). It has 84% of its kinetic energy on H and 13% on Li, and moves the atoms mostly along c. H moves furthest. So the crystal would distort at 0 K, unless zero-point motion prevents it. Heat can make such a structure stable, which harmonic phonons can't show.", "The sums over the modes don't count as values, since they need every mode to be real. With every imaginary mode, which is 2.5% of all, taken as a real one of the same size, the sums over the zone give a mean frequency of 927 cm⁻¹, a zero-point energy of 172.4 meV per atom, and at 298 K an entropy of 18.9 and a heat capacity of 15.4 J/(K·mol of atoms). The lowest gap in the spectrum runs from 638 to 1542 cm⁻¹.", "The remaining notes are on the crystal's structure and ground state.", "Learned potentials relaxed some other structures of this formula and put them higher, and DFT didn't calculate them, so one may still be lower."]}, "run_times": {"this_property": ["Our DFT code, r²SCAN+rVV10 single point (24 atoms, 64 k-points): 13 s on 4 vCPUs (AMD EPYC).", "Our DFT code, r²SCAN+rVV10 single point, 97 runs: from 6 s (24 atoms, 64 k-points) to 16 s (48 atoms, 32 k-points) on 16 vCPUs (AMD EPYC), summing to 18 min.", "Our DFT code, r²SCAN DFPT permittivity and Born charges with their ground state (24 atoms, 75 k-points, further k-points of its own for the field's response): 15 s on 16 vCPUs (AMD EPYC).", "phonopy, phonon spectrum and thermal properties from given force constants (24 atoms): 6 s on 4 vCPUs (AMD EPYC).", "phonopy, phonon density of states from given force constants (24 atoms): 3 s on 4 vCPUs (AMD EPYC).", "phonopy, phonon dispersion from given force constants (24 atoms): 2 s on 4 vCPUs (AMD EPYC).", "Together these used 4.9 vCPU-hours."]}}